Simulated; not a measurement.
{"formula": "LaCu4Al", "space_group": "Cmmm", "property": "optical response and colour of a metal", "method": {"name": "r²SCAN", "program": "dft", "known_error": "In our tests on 21 metals, its reflectance near 633 nm missed the measured one by 4 percentage points in the median, but by 19 to 28 in copper, TiN and AuAl₂, and in an earlier test by 38 in VN."}, "notes": ["The spectrum is that of independent particles, without local fields or spin–orbit coupling. The free electrons' damping isn't calculated, but taken as 0.1 eV. The transitions between bands are smeared by 0.1 eV, and their lifetimes, which would smooth peaks and dips, are left out.", "A reflectance is a flat surface's at normal incidence, and the colour is that of its mirror reflection in daylight. They and ε are means over polarisations. The film is free-standing and has that mean ε, and the sunlight is AM1.5G. The sphere is far smaller than the wavelength, and a value for a range is a mean over photon energy.", "r²SCAN puts the filled d bands of Cu too high, so any transitions from them begin too low, in a true metal by some tenths of an eV. r²SCAN misplaces the f levels of La, so the transitions from or to them are unreliable.", "The lowest plasmon is taken as the first energy at which ε₁ rises through zero with an ε₂ under 2, or under 5 if that zero is sharp. The strongest peak of energy loss can lie far higher. Over 8 eV ε₁ often grazes zero, so the plasmon can be many eV wide, and another zero could have counted. Its energy hasn't been tested against measurement."], "structure": {"cell": {"a": 5.276, "b": 8.858, "c": 4.161}, "sites": [["La", "2a", 0, 0, 0], ["Cu", "4f", 0.25, 0.25, 0.5], ["Cu", "4i", 0, 0.3339, 0], ["Al", "2c", 0.5, 0, 0.5]], "relaxed_in": "r²SCAN", "starting_structure": "a calculated one from the Materials Project"}, "values": {"unscreened_plasma_energy_of_free_electrons_eV": 4.87, "least_unscreened_plasma_energy_over_polarisations_eV": 4.14, "polarisation_of_plasmon_and_onset": "along c", "lowest_plasmon_eV": 12.56, "interband_onset_eV": null, "reflectance_percent": {"450 nm": 46, "550 nm": 54, "633 nm": 69, "650 nm": 71}, "permittivity_at_633_nm": {"ε1": -9.8, "ε2": 9.1}, "interband_ε2": {"0.5 eV": 102, "0.75 eV": 64, "1 eV": 44, "1.25 eV": 28, "1.5 eV": 20, "2 eV": 8.5, "3 eV": 9.9, "5 eV": 8.6}, "plasmonic_quality_−ε1/ε2_at_633_nm": 1.1, "colour_CIELAB": {"L*": 79, "a*": 10, "b*": 10, "C*": 14}, "sunlight_absorbed_by_an_opaque_piece_percent": 32, "daylight_through_a_10_nm_film_percent": 43, "width_of_hyperbolic_range_eV": 0.0, "absorption_of_a_small_sphere_in_water_um2_per_um3": {"400 to 700 nm": 26, "700 to 1350 nm": 3.4}, "mean_interband_ε2_from_800_to_2500_nm": 48}, "ground_state": {"method": "r²SCAN", "program": "dft", "energy_above_hull_meV_per_atom": 0, "magnetic_order": "none"}, "notes_on_the_results": {"notes": ["The free electrons' plasma energy is 4.87 eV (4.1 along a, 5.0 along b and 5.3 along c). The plasmon is given for light polarised along c, where the crystal conducts best. That polarisation's ε₁ first rises through zero at 3.70 eV, but with an ε₂ of 6.3 that is too damped to count as a plasmon. The lowest zero that is sharp, or has little loss, is the plasmon at 12.56 eV.", "Up to 8 eV, the mean ε₂ of the transitions between bands has a local peak of 10 at 2.7 eV. For light polarised along c, the ε₂ of the transitions between bands is already over 1 at 0.3 eV, the lowest energy that is looked at, so no onset is given. A clear window, in which it stays under 1 just above the plasmon, is looked for only where the plasmon lies under 5 eV.", "At 633 nm, depending on the polarisation, it reflects 67% along a, 72% along b and 68% along c, a contrast of 5 points.", "Between 0.5 and 5 eV, a small sphere of it in water absorbs with its most prominent peak at 2.33 eV, where its cross-section for each volume is 32 μm² per μm³ and ε is −3.8 + 7.0i for the polarisation that absorbs most. By 5 eV that cross-section has risen further, to 59. The sphere's plasmon needs ε₁ near −3.5 and a small ε₂.", "From 3.71 eV to 4.89 eV, ε₁ is negative for one polarisation and positive for another, and that is the widest of several such stretches. But to count as hyperbolic it has to be larger in size than ε₂ in both, and no such range is 0.05 eV wide. Within that stretch it comes nearest at 4.72 eV, where ε is −1.3 + 7.6i along a, −0.38 + 9.1i along b and 1.3 + 7.9i along c."]}, "run_times": {"this_property": ["r²SCAN single point with independent-particle optics (6 atoms, 576 k-points, 42 empty bands, k·p interpolation between the k-points): 32 min on 4 vCPUs (AMD EPYC)."]}}